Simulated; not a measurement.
{"step": "OSiO* → SiO* + O*", "face": "TaSi₂(10-12)", "about": "Part of a survey of atoms and small clusters of C, B, Si and P, some with N or O, which a precursor or co-reactant might leave in the thermal atomic layer deposition of TaSi2 on itself. The slab was cut from the crystal at rev-vdW-DF2's lattice (a = 4.800, c = 6.586 Å), and is 7.6 Å thick, with its lowest 52% of atoms held and Si outermost. In rev-vdW-DF2 it had the lowest surface energy of 24 endings of 6 low-index faces that aren't polar, each in its smallest cell, at chemical potentials midway between those of the film's equilibria with its two neighbouring solids. In rev-vdW-DF2's tests of this slab with Cl, CO and an adatom, a finer k-mesh than the energies' moved an energy of adsorption by up to 0.009 eV (0.6%), a wider cell (where the site was the same) by 0.01 eV (0.7%), and more held layers by 0.06 eV (3.8%), where the percentages are of those energies' mean size.", "method": "Plane-wave PAW DFT in our DFT code. rev-vdW-DF2 made the structures and vibrations, from starts that learned potentials proposed, and r²SCAN+rVV10, optB88-vdW and RPBE are single points on those structures. optB88-vdW is close kin to rev-vdW-DF2, so their agreement shows little, and RPBE has no dispersion, so it binds large fragments too weakly. A star marks what is adsorbed. Each fragment is alone in its cell on a clean face, where a film that grows is crowded and rough. Energies are electronic, with no zero-point energy unless they say so. The slab is Ta27Si60, with its lowest 45 atoms held, in a cell of 1.53 nm² by 22.5 Å, with a dipole correction. Its k-mesh is 2×2 shifted for structures and 3×3 shifted for energies, which are extrapolated from a Gaussian smearing of 0.2 eV. Each energy had a search for lower electronic states. rev-vdW-DF2's also tested for a magnet, and the other methods have spin only where it found one. Wavenumbers are with the slab held still, so by the reduced mass the stretch of a bond to one of its atoms is too low, by up to about half where that atom is much the lighter. Reactants and products are each at their lowest found, and apart, from runs that aren't among those timed here. Atoms count as bonded within 1.22 times the sum of their covalent radii plus 0.1 Å, and hollows of different stacking aren't told apart.", "search": "The learned potential PET-MAD began 18 scans and 40 guesses with the bonds half made, and refined the lowest, which it also tried at 24 other places. Another learned potential climbed from 32 copies of the lowest tops. DFT tried 4 of the lowest paths, and a lower one may exist. Moves between sites and conformers are taken to be faster than the step. One calculator jumped between all these structures, which is the likely cause of any warning on its trajectory's energy.", "known_errors": ["Against 15 barriers of small molecules on Ru, Rh, Ir and NiAl, derived from measurements (three are those of functionals that match molecular beams, one of them RPBE), the mean absolute error was 0.41 eV (46% of the mean size) in rev-vdW-DF2, 0.50 (55%) in r²SCAN+rVV10, 0.35 (39%) in optB88-vdW and 0.16 (18%) in RPBE. On average rev-vdW-DF2 put the 7 from the gas 0.56 eV (77%) too low, the 5 splittings on the surface 0.29 eV (31%) too low and the 3 recombinations 0.28 eV (22%) too high. In rev-vdW-DF2, 29 differences between them of over 0.2 eV (0.87 on average) were 58% off, and 86% had the right sign. So rev-vdW-DF2 missed our pass mark (0.2 eV and 25%, with differences under 50% off and 85% right in sign). RPBE met it. Trends between faces are barely tested. No measured case had a halogen, a precursor or a large ligand, or was on Mo or a silicide.", "No measured case had B, Si, P, a bare cluster or a C–C scission, and the error in an energy of formation grows with each atom.", "A random 162 steps were searched again on PET-MAD alone, about three times as hard and from another seed. In rev-vdW-DF2 its top was over 0.1 eV lower (about 14% of a typical barrier) in 24, and that much higher in 11. Only 10 of the lower ones were converged saddles that lead to the products, and those were at most 0.5 eV lower.", "As a test of the program alone, VASP made r²SCAN+rVV10 single points on the same structures for 1099 steps of smaller fragments without spin. Its barriers differed from our DFT code's by a mean 0.004 eV (0.6% of their mean size), and by at most 0.03."], "outcome": "The top is a saddle that was converged on DFT's forces, with a negative curvature along its mode. DFT relaxations from its two sides gave the structures before and after it. Those could stop at 0.05 eV/Å, so either may be a shelf and no true minimum.", "top_above_the_reactants_eV": {"rev-vdW-DF2": 0.52, "r²SCAN+rVV10": 0.52, "optB88-vdW": 0.56, "RPBE": 0.48, "range": "0.08 eV, 15% of their mean size (0.04 eV without RPBE)"}, "reaction_energy_eV": {"rev-vdW-DF2": -0.29, "r²SCAN+rVV10": -0.29, "optB88-vdW": -0.3, "RPBE": -0.27, "range": "0.03 eV, 10% of their mean size (0.01 eV without RPBE)", "signs": "agree"}, "rates": {"about": "By transition-state theory, at kT/h over the highest in free energy of the top and the two sides, with no tunnelling, diffusion or count of equivalent paths. Where two fragments meet, a constant is per site, and is to be multiplied by both coverages. The adsorbate's atoms vibrate harmonically on a rigid slab, with imaginary modes and those under 50 cm⁻¹ raised to that, which understates the entropy of what is loosely bound.", "°C": [200, 300, 400], "forward": {"rev-vdW-DF2_zero_point_change_to_the_top_eV": -0.02, "rev-vdW-DF2_prefactor_over_the_top_at_300_°C_per_s": "6.8e+12", "log10_rate_constant_per_s": {"rev-vdW-DF2": [7.5, 8.4, 9.1], "r²SCAN+rVV10": [7.5, 8.5, 9.1], "optB88-vdW": [7.1, 8.1, 8.8], "RPBE": [7.9, 8.8, 9.4], "range": [0.8, 0.7, 0.6], "range_without_RPBE": [0.4, 0.4, 0.3]}}, "backward": {"rev-vdW-DF2_zero_point_change_to_the_top_eV": -0.01, "rev-vdW-DF2_prefactor_over_the_top_at_300_°C_per_s": "5.5e+12", "log10_rate_constant_per_s": {"rev-vdW-DF2": [4.2, 5.7, 6.8], "r²SCAN+rVV10": [4.2, 5.7, 6.8], "optB88-vdW": [3.7, 5.3, 6.4], "RPBE": [4.8, 6.2, 7.2], "range": [1.1, 0.9, 0.8], "range_without_RPBE": [0.5, 0.4, 0.4]}}}, "in_rev-vdW-DF2": {"apart": {"OSiO*": "O to 1 Si and 1 Ta (×2); Si to 1 Si and 2 Ta", "O*": "O to 1 Si and 2 Ta", "SiO*": "O to 1 Si and 1 Ta; Si to 1 Si and 2 Ta"}, "along_the_path": {"before": {"eV_against_the_top_on_the_structures_mesh": -0.33, "parting_Si2–O3_Å": 1.69, "bonded": "O to 1 Si and 1 Ta; Si to 1 Si and 2 Ta; O to 1 Si"}, "top": {"eV_against_the_top_on_the_structures_mesh": 0.0, "parting_Si2–O3_Å": 2.32, "bonded": "O to 1 Si and 1 Ta (×2); Si to 1 Si and 2 Ta"}, "after": {"eV_against_the_top_on_the_structures_mesh": -0.44, "parting_Si2–O3_Å": 3.42, "bonded": "O to 1 Si and 1 Ta (×2); Si to 1 Si and 2 Ta"}}, "at_the_top": {"bonds_to_the_slab_Å": {"O1–Si(s)": [1.74], "O1–Ta(s)": [2.27], "Si2–Si(s)": [2.59], "Si2–Ta(s)": [2.92, 3.11], "O3–Si(s)": [1.67], "O3–Ta(s)": [2.26]}, "own_bonds_Å": {"O1–Si2": 1.74}, "bader_charge_e": -2.11, "bader_charges_e": {"O1": -1.59, "Si2": 0.92, "O3": -1.43}, "work_function_eV": {"clean": 4.94, "with_it": 4.89}, "d_band_centre_of_the_bonded_atoms_when_clean_eV": 0.61, "largest_move_of_a_slab_atom_Å": 0.23, "wavenumbers_cm-1": "182i 153 192 251 293 333 474 608 638", "structure_Å": "O1 0.00 0.00 0.97; Si2 -0.51 1.64 1.27; O3 -2.65 1.01 0.62; Ta(s) 1.44 0.30 -0.76; Si(s) -0.87 -1.04 -0.13; Ta(s) 0.05 3.15 -1.17; Si(s) -2.32 2.22 -0.48; Ta(s) -3.15 -0.33 -1.12"}}, "notes_on_the_results": {"doubts": ["O* moves an atom of the slab by 0.77 Å, so it doesn't simply lie on the face as that was cut."]}, "run_times": ["a search for a fragment's poses with the learned potential PET-MAD (90 atoms): 473 s on 16 vCPUs (AMD EPYC).", "a search for a step's saddles with the learned potential PET-MAD (90 atoms): 563 s on 16 vCPUs (AMD EPYC).", "rev-vdW-DF2 search for a saddle and its ends in our DFT code, with the learned potential PET-MAD choosing the steps, 2 runs (90 atoms): 652 to 716 s each on 16 vCPUs (AMD EPYC, Intel Xeon).", "rev-vdW-DF2 relaxation of a slab in our DFT code (87 atoms): 36 s on 16 vCPUs (AMD EPYC).", "rev-vdW-DF2 single point on a slab in our DFT code, with a search for lower electronic states, 3 runs (87 to 90 atoms): 24 to 295 s each on 16 vCPUs (AMD EPYC).", "r²SCAN+rVV10 single point on a slab in our DFT code, with a search for lower electronic states, 2 runs (87 to 90 atoms): 109 to 151 s each on 16 vCPUs (AMD EPYC).", "optB88-vdW single point on a slab in our DFT code, with a search for lower electronic states, 2 runs (87 to 90 atoms): 45 to 63 s each on 16 vCPUs (AMD EPYC).", "RPBE single point on a slab in our DFT code, with a search for lower electronic states, 2 runs (87 to 90 atoms): 39 to 133 s each on 16 vCPUs (AMD EPYC, Intel Xeon).", "searches for saddles and their ends with a learned potential, and not DFT (90 atoms): 32 s on one shared H100.", "rev-vdW-DF2 force constants of an adsorbate by finite differences in our DFT code (90 atoms): 305 s on 16 vCPUs (AMD EPYC)."]}